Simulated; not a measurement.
{"formula": "CrMn2", "space_group": "P-3m1", "property": "optical response and colour of a metal", "method": {"name": "r²SCAN", "program": "dft", "known_error": "In our tests on 21 metals, its reflectance near 633 nm missed the measured one by 4 percentage points in the median, but by 19 to 28 in copper, TiN and AuAl₂, and in an earlier test by 38 in VN."}, "notes": ["The spectrum is that of independent particles, without local fields or spin–orbit coupling. The free electrons' damping isn't calculated, but taken as 0.1 eV. The transitions between bands are smeared by 0.1 eV, and their lifetimes, which would smooth peaks and dips, are left out.", "A reflectance is a flat surface's at normal incidence, and the colour is that of its mirror reflection in daylight. They and ε are means over polarisations. The film is free-standing and has that mean ε, and the sunlight is AM1.5G. The sphere is far smaller than the wavelength, and a value for a range is a mean over photon energy. The dip is the lowest clear local minimum from 390 to 750 nm, and its place is only rough.", "These are the figures of the magnetic order that is given, and can change much with that order. The plasma energy and colour can be far off if the moments are false.", "The lowest plasmon is taken as the first energy at which ε₁ rises through zero with an ε₂ under 2, or under 5 if that zero is sharp. The strongest peak of energy loss can lie far higher. Over 8 eV ε₁ often grazes zero, so the plasmon can be many eV wide, and another zero could have counted. Its energy hasn't been tested against measurement.", "The remaining notes are on the crystal's structure and ground state.", "r²SCAN puts the magnetic metals Cr, Fe and Co too low in energy beside many of their compounds, so one that has been made can seem unstable, most of all where that element is among its competing phases.", "r²SCAN can give a metal moments that are too large, or that the real one lacks, and can choose the wrong order.", "r²SCAN's large moments on Cr or Mn made several metals' volumes over 5% too large in our tests."], "caution": "The crystal's structure or ground state is in some doubt; see the notes after the results.", "values": {"unscreened_plasma_energy_of_free_electrons_eV": 4.08, "least_unscreened_plasma_energy_over_polarisations_eV": 3.83, "polarisation_of_plasmon_and_onset": "none, as they are those of the mean ε", "lowest_plasmon_eV": 14.52, "interband_onset_eV": null, "reflectance_percent": {"450 nm": 38, "550 nm": 28, "633 nm": 28, "650 nm": 32}, "permittivity_at_633_nm": {"ε1": 1.1, "ε2": 5.4}, "dip_in_reflectance": {"wavelength_nm": 600, "reflectance_percent": 25}, "interband_ε2": {"0.5 eV": 105, "0.75 eV": 37, "1 eV": 20, "1.25 eV": 11, "1.5 eV": 7.9, "2 eV": 5.2, "3 eV": 14, "5 eV": 10}, "colour_CIELAB": {"L*": 61, "a*": 2, "b*": -12, "C*": 12}, "sunlight_absorbed_by_an_opaque_piece_percent": 45, "daylight_through_a_10_nm_film_percent": 52, "width_of_hyperbolic_range_eV": 0.0, "absorption_of_a_small_sphere_in_water_um2_per_um3": {"400 to 700 nm": 15, "700 to 1350 nm": 11}, "mean_interband_ε2_from_800_to_2500_nm": 29}, "structure": {"cell": {"a": 4.346, "c": 2.669}, "sites": [["Cr", "1a", 0, 0, 0], ["Mn", "2d", "1/3", "2/3", 0.328]], "relaxed_in": "r²SCAN", "starting_structure": "a calculated one from the Alexandria database"}, "ground_state": {"method": "r²SCAN", "program": "dft", "energy_above_hull_meV_per_atom": 29, "magnetic_order": "antiferromagnetic"}, "notes_on_the_results": {"notes": ["The free electrons' plasma energy is 4.08 eV (4.2 across c and 3.8 along c). The mean ε₁ first rises through zero at 1.90 eV, but with an ε₂ of 5.6 that is too damped to count as a plasmon. The lowest zero that is sharp, or has little loss, is the plasmon at 14.52 eV.", "Up to 8 eV, the mean ε₂ of the transitions between bands has a local peak of 18 at 4.0 eV. It is already over 1 at 0.3 eV, the lowest energy that is looked at, so no onset is given. A clear window, in which it stays under 1 just above the plasmon, is looked for only where the plasmon lies under 5 eV.", "At 633 nm, depending on the polarisation, it reflects 28% across c and 30% along c, a contrast of 2 points.", "Between 0.5 and 5 eV, a small sphere of it in water absorbs with its most prominent peak at 1.78 eV, where its cross-section for each volume is 30 μm² per μm³ and ε is −2.3 + 6.0i for the polarisation that absorbs most. By 5 eV that cross-section has risen further, to 53. The sphere's plasmon needs ε₁ near −3.5 and a small ε₂.", "From 4.05 eV to 4.16 eV, ε₁ is negative for one polarisation and positive for another. But to count as hyperbolic it has to be larger in size than ε₂ in both, and no such range is 0.05 eV wide. Within that stretch it comes nearest at 4.09 eV, where ε is 0.45 + 16i across c and −0.53 + 19i along c.", "The remaining notes are on the crystal's structure and ground state.", "Against the structure on which the magnetic orders were first compared, the lowest one's relaxation strains the crystal by up to 3.6% and shifts atoms by up to 0.08 Å."]}, "run_times": {"this_property": ["r²SCAN single point with independent-particle optics (6 atoms, 1,152 k-points, 103 bands, k·p interpolation between the k-points, spin-polarised): 3.1 min on 4 vCPUs (Intel Xeon)."]}}